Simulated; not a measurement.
{"formula": "PdCu3", "space_group": "Pm-3m", "property": "relaxed structure and ground state", "method": {"name": "PBE+D3", "program": "dft", "in_general": "The crystal is relaxed with density functional theory in a plane-wave PAW code, using PBE+D3, with spin. That is PBE, a GGA functional, with the D3(BJ) correction for dispersion forces. DFT starts from a learned potential's guess (PET-MAD or PET-OMat) where that lies near the starting structure, and from the starting structure too where the guess goes far. A few collinear magnetic orders are tried wherever a moment survives, and the relaxation keeps the starting symmetry unless such an order lowers it. All this is at 0 K, for perfectly ordered crystals, without zero-point energy, spin–orbit coupling or a Hubbard U."}, "values": {"volume_Å3_per_atom": 12.24, "density_g_per_cm3": 10.07, "formation_energy_eV_per_atom": -0.091, "band_gap_eV": 0.0, "magnetic_order": "none"}, "structure": {"cell": {"a": 3.659}, "sites": [["Pd", "1a", 0, 0, 0], ["Cu", "3c", 0, 0.5, 0.5]], "relaxed_in": "PBE+D3", "starting_structure": "a measured one from the Crystallography Open Database", "before_relaxation": {"space_group": "Pm-3m", "cell": {"a": 3.69}, "sites": [["Pd", "1a", 0, 0, 0], ["Cu", "3c", 0, 0.5, 0.5]]}}, "measured": ["Measured at an unlisted temperature: a = 3.690 Å (Wyckoff, The Structure of Crystals, second edition, 1931; COD 5910109). Cells that old were often given in kX units, and so may be 0.2% too short. The relaxed volume is 2.5% smaller."], "notes_on_the_results": {"notes": ["Relaxed PdCu₃: space group Pm-3m, 4 atoms in the primitive cell, 12.24 Å³ per atom, 10.07 g/cm³", "Neighbours: Pd has 12 Cu at 2.59 Å [cuboctahedron]. Cu has 4 Pd at 2.59 Å and 8 Cu at 2.59 Å [cuboctahedron]. The shortest Pd–Pd distance is 3.66 Å.", "Formation energy: −0.091 eV per atom, from fcc Pd (space group Fm-3m) and fcc Cu (space group Fm-3m).", "Magnetism: no moments. No lower state came from starting with parallel spins.", "Band gap (PBE+D3): none, so it is a metal. The density of states at the Fermi level, averaged over about 0.1 eV, is 0.39 per eV per atom."]}, "run_times": {"this_calculation": ["PBE+D3 single point, 4 runs (4 atoms): from 3 s (256 k-points, spin-polarised) to 4 s (686 k-points, spin-polarised, light settings) on 4 vCPUs (AMD EPYC), summing to 14 s.", "PBE+D3 relaxation, 2 runs (4 atoms): 4 s (686 k-points, 5 steps) and 6 s (4,394 k-points, 2 steps) on 4 vCPUs (AMD EPYC).", "PBE+D3 single point with band energies (4 atoms, 864 k-points, bands at 176 k-points): 4 s on 4 vCPUs (AMD EPYC).", "s-dftd3, D3 dispersion energies at several volumes (4 atoms): 1 s on 4 vCPUs (AMD EPYC).", "Together these used 1.9 vCPU-minutes."]}}